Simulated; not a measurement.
{"formula": "EuWF6", "space_group": "C2/m", "property": "Mössbauer parameters", "of": {"nucleus": "151Eu"}, "method": {"name": "r²SCAN", "program": "dft", "known_error": "In our tests its isomer shifts missed 26 measured ones by 1.3 mm/s on average, of a range of 14."}, "notes": ["The parameters are for atoms at rest. Velocities are for the γ ray of 21.54 keV. They are calculated without the U, on the structure and in the magnetic order that r²SCAN+U gave. The coupling is eQVzz, for the ground level's tabulated quadrupole moment Q of +903 mb (Stone, IAEA, INDC(NDS)-0833, 2021).", "The isomer shift is against EuF₃, from the density at the nucleus by a straight line that is fitted to the measured shifts of 26 sites. It spreads the shifts of Eu(II) about half as widely again as they are measured. For Eu(III) it has held only in oxides and a fluoride. Beside Cl and Br, r²SCAN left that ion partly divalent, and its shift 4 mm/s too low. We haven't compared this nucleus's calculated couplings with measured ones.", "Spin–orbit coupling is left out, which can move the gradients at and beside Eu and W. In our tests it moved some heavy elements' by next to nothing, and Bi's in Bi₂Se₃ by over half.", "The gradients are those of the magnetic state, whose order, uneven filling of the orbitals or slight distortion can give a site a gradient or an asymmetry that the structure's symmetry forbids.", "In a metal, Eu that is really trivalent or of intermediate valence can come out too nearly divalent, with a shift that is several mm/s too low.", "The remaining notes are on the crystal's structure and ground state.", "r²SCAN can make the volume of a compound of divalent Eu 5% too small.", "The magnetic orders were compared without spin–orbit coupling, which is strong on W, and can change which is lowest.", "r²SCAN+U can choose the wrong magnetic order, or give one to a crystal that really has none.", "With a U, an order of the d orbitals can distort a crystal far more than it really does."], "caution": "The crystal's structure or ground state is in some doubt; see the notes after the results.", "values": {"sites": {"Eu": {"isomer_shift_mm_per_s": -10.0, "quadrupole_coupling_mm_per_s": null}}}, "structure": {"cell": {"a": 10.576, "b": 6.114, "c": 6.11, "beta": 125.19}, "sites": [["Eu", "2a", 0, 0, 0], ["W", "2d", 0, 0.5, 0.5], ["F", "4i", 0.2662, 0, 0.3126], ["F", "8j", 0.0243, 0.2691, 0.7521]], "relaxed_in": "r²SCAN+U (U = 3 eV on W)", "starting_structure": "a calculated one, made by putting other elements into a structure from the Materials Project or the Crystallography Open Database and relaxing it with the learned potential PET-OMat"}, "ground_state": {"method": "r²SCAN+U", "program": "dft", "energy_above_hull_meV_per_atom": 46, "magnetic_order": "antiferromagnetic"}, "notes_on_the_results": {"notes": ["At Eu the calculation gives a quadrupole coupling eQVzz of −5.52 mm/s, from Vzz = −4.39 towards a neighbouring F and η = 0.58, with Vzz in 10²¹ V/m².", "No quadrupole coupling is given as a value, since the f shell isn't half full, and this calculation can't be relied on for which of its orbitals are filled.", "No hyperfine field is given, since in our tests at Eu and Gd its contact part was 3 to 8 times the whole measured field.", "The remaining notes are on the crystal's structure and ground state.", "The crystal's relaxation began in space group Fm-3m with 8 atoms in the primitive cell, and didn't keep that symmetry.", "The electrons with a U may settle in several states, and this is the lowest that a search found in this cell.", "r²SCAN puts europium's filled 4f states too high, which often closes a gap. In that functional the crystal's electrons nearly fill whole bands, so the real one may well be a semiconductor."]}, "run_times": {"this_property": ["r²SCAN single point (16 atoms, 36 k-points, spin-polarised): 34 s on 4 vCPUs (Intel Xeon).", "r²SCAN single point (16 atoms, 280 k-points, spin-polarised): 39 s on 16 vCPUs (Intel Xeon).", "r²SCAN single point with electric field gradients (16 atoms, 576 k-points, spin-polarised): 32 min on 32 vCPUs (Intel Xeon).", "r²SCAN single point with electric field gradients (16 atoms, 280 k-points, spin-polarised): 9.4 min on 16 vCPUs (Intel Xeon).", "Together these used 20 vCPU-hours."]}}